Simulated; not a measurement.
{"formula": "LiTaSiO5", "space_group": "C2/c", "property": "refractive index and optical absorption", "method": {"name": "r²SCAN by independent particles, moved to HSE06's gap, without excitons, local fields, phonons or spin–orbit coupling", "program": "dft", "known_error": "In our tests on 54 crystals with direct gaps over 1.2 eV, it missed the refractive index measured below the gap by 3% on average, while Abbe numbers were about a quarter too high, and absorption near the edge was often only half the measured."}, "notes": ["The onsets share the error of HSE06's gap. In our tests on 35 oxides of early transition metals to which it gave over 4 eV, HSE06's gap was always wider than the measured one, mostly an edge of absorption, by 1.0 eV on average.", "Coordinates of k are in the reciprocal axes of the conventional cell.", "The remaining notes are on the crystal's structure and ground state.", "In a wide-gap oxide of Ti, V, Nb, Ta, Mo or W, the gap in r²SCAN is typically 0 to 15% below the measured edge of absorption, by our tests."], "structure": {"cell": {"a": 7.423, "b": 7.949, "c": 7.421, "beta": 119.16}, "sites": [["Li", "4e", 0, 0.3166, 0.25], ["Ta", "4a", 0, 0, 0], ["Si", "4e", 0, 0.6422, 0.25], ["O", "4e", 0, 0.0761, 0.25], ["O", "8f", 0.0137, 0.2391, 0.5786], ["O", "8f", 0.1933, 0.488, 0.8542]], "relaxed_in": "r²SCAN", "starting_structure": "a calculated one from the Materials Cloud three-dimensional crystals database, as copied in the data set Massive Atomic Diversity"}, "values": {"refractive_index_at_long_wavelengths": 1.82, "electronic_permittivity": 3.33, "refractive_index_at_589_nm": 1.86, "refractive_index_at_589_nm_by_polarisation": {"perpendicular to the bc plane": 1.81, "along b": 1.84, "along c": 1.91}, "birefringence_at_long_wavelengths": 0.086, "birefringence_at_589_nm": 0.094, "abbe_number": 37, "onset_of_direct_absorption_at_1_per_μm_eV": 5.83, "onset_above_band_gap_eV": 0.38, "onset_of_direct_absorption_at_10_per_μm_eV": 6.01, "direct_absorption_at_589_nm_per_μm": 0, "efficiency_of_an_ideal_solar_cell_0.5_μm_thick_by_direct_absorption_percent": 0.0}, "ground_state": {"method": "r²SCAN", "program": "dft", "energy_above_hull_meV_per_atom": 6, "magnetic_order": "none"}, "notes_on_the_results": {"notes": ["Every transition is moved up by 1.11 eV, which makes the least direct gap 5.45 eV, as in HSE06. That is also its band gap.", "The transition across r²SCAN's least direct gap, at the zone-boundary point k = (0.5, 0.5, 0), is forbidden or nearly so: its Kane energy 2|p|²/m is under 0.01 eV. The first transition at that point whose mean Kane energy is 1 eV or more lies 0.42 eV higher.", "Direct absorption that is under 1 per μm, but can still matter in a thick piece, begins at the least direct gap of 5.45 eV.", "Some polarisation reaches 1 per μm at 5.81 eV, and at 5.90 eV all of them do, a spread of 0.09 eV. The first polarisation lies at 13° from a and the last at 6° from c, 68° apart.", "Up to 12 eV, the mean ε₂, smoothed, has peaks of 5.1 at 6.5 eV and 6.6 at 7.1 eV.", "The remaining notes are on the crystal's structure and ground state.", "The crystal lies 6 meV per atom above another structure of this formula, a measured one (COD 1534486) in space group P2_1/c."]}, "run_times": {"this_property": ["HSE06 single point with band energies (16 atoms, 45 k-points, bands at 6 k-points): 21 s on 16 vCPUs (AMD EPYC).", "r²SCAN single point with independent-particle optics, 2 runs (16 atoms, 100 k-points): 16 s (1 k-point for the optics, 37 empty bands) and 3.2 min (54 empty bands) on 4 vCPUs (AMD EPYC).", "Together these used 20 vCPU-minutes."]}}